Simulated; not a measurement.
{"formula": "La3Zn8Ga3", "space_group": "C2/m", "property": "electric field gradients and quadrupole couplings", "method": {"name": "r²SCAN", "program": "dft", "known_error": "In our tests on 74 crystals, 83 quadrupole couplings of various elements lay typically 10% from the measured ones, and within 25% four times in five, though small ones can be far off."}, "notes": ["The gradients are for atoms at rest. Vzz is the tensor's principal value of largest size. A coupling is the size of eQVzz/h, for the isotope's tabulated quadrupole moment Q (Stone, IAEA, INDC(NDS)-0833, 2021). A site's number counts its element's sites in the structure's order."], "caution": "Some of these results are doubtful; see the notes after them.", "structure": {"cell": {"a": 16.177, "b": 4.448, "c": 9.299, "beta": 125.04}, "sites": [["La", "2a", 0, 0, 0], ["La", "4i", 0.3057, 0, 0.3044], ["Zn", "4i", 0.1429, 0, 0.8693], ["Zn", "4i", 0.1495, 0, 0.4228], ["Zn", "4i", 0.3397, 0, 0.9802], ["Zn", "4i", 0.4988, 0, 0.29], ["Ga", "2c", 0, 0, 0.5], ["Ga", "4i", 0.3435, 0, 0.7137]], "relaxed_in": "r²SCAN", "starting_structure": "a calculated one from the Alexandria database"}, "values": {"sites": {"La1": {"Vzz_1e21_V_per_m2": 8.66, "asymmetry": 0.85, "isotope": "139La", "quadrupole_coupling_size_MHz": 43.1, "highest_NQR_line_MHz": 8.52}, "La2": {"Vzz_1e21_V_per_m2": 6.2, "asymmetry": 0.78, "isotope": "139La", "quadrupole_coupling_size_MHz": 30.9, "highest_NQR_line_MHz": 6.2}, "Zn1": {"Vzz_1e21_V_per_m2": 3.08, "asymmetry": 0.16, "isotope": "67Zn", "quadrupole_coupling_size_MHz": 9.08, "highest_NQR_line_MHz": 2.71}, "Zn2": {"Vzz_1e21_V_per_m2": 3.24, "asymmetry": 0.64, "isotope": "67Zn", "quadrupole_coupling_size_MHz": 9.56, "highest_NQR_line_MHz": 2.68}, "Zn3": {"Vzz_1e21_V_per_m2": 1.36, "asymmetry": 0.11, "isotope": "67Zn", "quadrupole_coupling_size_MHz": 4.03, "highest_NQR_line_MHz": 1.2}, "Zn4": {"Vzz_1e21_V_per_m2": -2.81, "asymmetry": 0.44, "isotope": "67Zn", "quadrupole_coupling_size_MHz": 8.28, "highest_NQR_line_MHz": 2.4}, "Ga1": {"Vzz_1e21_V_per_m2": -4.65, "asymmetry": 0.71, "Vzz_axis": "at 43° to its shortest bond (to Zn)", "isotope": "69Ga", "quadrupole_coupling_size_MHz": 19.2, "highest_NQR_line_MHz": 10.4}, "Ga2": {"Vzz_1e21_V_per_m2": -0.8, "asymmetry": 0.65, "Vzz_axis": "along b", "isotope": "69Ga", "quadrupole_coupling_size_MHz": 3.31, "highest_NQR_line_MHz": 1.77}}}, "ground_state": {"method": "r²SCAN", "program": "dft", "energy_above_hull_meV_per_atom": 63, "magnetic_order": "none"}, "notes_on_the_results": {"notes": ["At Ga2, a coarser mesh of k-points changes the gradient by 9%.", "By Löwdin's projections, Ga1's p orbital along the axis of Vzz holds 1.01 electrons, and the two across it 0.99 each on average; Ga2's p orbital along the axis of Vzz holds 1.02 electrons, and the two across it 1.05 each on average. These counts move charge from anions to cations, so they compare only between sites with like neighbours, and to about 0.03 electron. In our tests an imbalance of under 0.2 electron followed the gradient poorly.", "At La1, La2, Zn1, Zn2, Zn3 and Zn4, a coarser mesh of k-points may change the gradient by up to a quarter, or by 0.04 × 10²¹ V/m² where it is small.", "Where the asymmetry is near 1, Vzz's sign and axis say little."]}, "run_times": {"this_property": ["r²SCAN single point with electric field gradients, 2 runs (14 atoms): 19 s (324 k-points) and 42 s (675 k-points) on 16 vCPUs (AMD EPYC).", "r²SCAN single point (14 atoms, 324 k-points): 24 s on 16 vCPUs (AMD EPYC).", "Together these used 23 vCPU-minutes."]}}